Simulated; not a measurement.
{"formula": "SrSn2Bi2", "space_group": "P2_1/m", "property": "Mössbauer parameters", "of": {"nucleus": "119Sn"}, "method": {"name": "r²SCAN+rVV10", "program": "dft", "known_error": "In our tests its isomer shifts missed 27 measured ones by 0.12 mm/s on average, and its splittings were typically a quarter off, and too large for tin(II)."}, "notes": ["The parameters are for atoms at rest. Velocities are for the γ ray of 23.87 keV. The splitting has the sign of eQVzz, for the excited level's tabulated quadrupole moment Q of −132 mb (Stone, IAEA, INDC(NDS)-0833, 2021). A site's number counts its element's sites in the structure's order.", "The isomer shift is against CaSnO₃ or SnO₂, from the density at the nucleus by a straight line that is fitted to the measured shifts of 27 sites. How well it ranks similar crystals hasn't been tested.", "Spin–orbit coupling is left out, which can move the gradients at and beside Sn and Bi. In our tests it moved some heavy elements' by next to nothing, and Bi's in Bi₂Se₃ by over half.", "Where the asymmetry is near 1, the signs and Vzz's axis say little."], "caution": "The crystal's structure or ground state is in some doubt; see the notes after the results.", "structure": {"cell": {"a": 5.311, "b": 4.535, "c": 13.318, "beta": 101.08}, "sites": [["Sr", "2e", 0.1227, 0.25, 0.2947], ["Sn", "2e", 0.5354, 0.25, 0.1043], ["Sn", "2e", 1.0865, 0.25, 0.9303], ["Bi", "2e", 0.3931, 0.25, 0.7322], ["Bi", "2e", 0.6989, 0.25, 0.487]], "relaxed_in": "r²SCAN+rVV10", "starting_structure": "a calculated one from the Alexandria database"}, "values": {"sites": {"Sn1": {"isomer_shift_mm_per_s": 2.49, "quadrupole_splitting_mm_per_s": 0.56, "Vzz_1e21_V_per_m2": -6.0, "asymmetry": 0.91, "Vzz_axis": "at 32° to its shortest bond (to Sn)"}, "Sn2": {"isomer_shift_mm_per_s": 2.8, "quadrupole_splitting_mm_per_s": -0.81, "Vzz_1e21_V_per_m2": 9.73, "asymmetry": 0.24, "Vzz_axis": "at 82° to its shortest bond (to Sn)"}}, "mean_isomer_shift_mm_per_s": 2.64}, "ground_state": {"method": "r²SCAN+rVV10", "program": "dft", "energy_above_hull_meV_per_atom": 90, "magnetic_order": "none"}, "notes_on_the_results": {"notes": ["By Löwdin's projections, Sn1's valence shell holds 1.53 s and 2.47 p electrons, of which the p orbital along the axis of Vzz holds 0.87 electrons, and the two across it 0.80 each on average; Sn2's valence shell holds 1.63 s and 2.37 p electrons, of which the p orbital along the axis of Vzz holds 0.71 electrons, and the two across it 0.83 each on average. These counts move charge from anions to cations, so they compare only between sites with like neighbours, and to about 0.03 electron. In our tests an imbalance of under 0.2 electron followed the gradient poorly. In a few test crystals an s electron was worth about +3.6 mm/s of shift, and a p electron −0.4.", "The remaining notes are on the crystal's structure and ground state.", "The crystal's relaxation moved far from the starting structure.", "Another structure of this formula, one built by analogy with a form of SrSn₂As₂, in space group R-3m, lies 34 meV per atom below the crystal."]}, "run_times": {"this_property": ["r²SCAN+rVV10 single point with electric field gradients, 2 runs (10 atoms): 33 s (600 k-points) and 42 s (1,248 k-points) on 16 vCPUs (AMD EPYC).", "r²SCAN+rVV10 single point (10 atoms, 288 k-points): 19 s on 16 vCPUs (AMD EPYC).", "Together these used 25 vCPU-minutes."]}}